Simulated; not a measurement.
{"formula": "Sr2Au7Zn", "space_group": "P-4m2", "property": "Bader charges", "method": {"name": "r²SCAN, with Bader's analysis of the density", "program": "our DFT code", "known_error": "In our tests on over 100 crystals, our DFT code's and VASP's mean charges of an element differed by 0.01 e in the median, and by about 0.3 e at most, in perchlorates, where our DFT code's match a calculation with all the electrons."}, "notes": ["Sites are numbered by element in the order of the structure's list, and are given only where an element's atoms differ by 0.05 e or more.", "A Bader charge is not an oxidation state: in a salt it's usually smaller, and in an alloy it also counts how the atoms share the space.", "Our own script averages the atoms' charges, and gives any maximum of the density on a bond between two like atoms of a non-metal or metalloid to those atoms.", "Electrons between the atoms, as in an electride, count as an atom's unless the density has a maximum there.", "The values leave out spin–orbit coupling."], "values": {"mean_charges_e": {"Sr": 1.48, "Au": -0.49, "Zn": 0.49}, "charges_of_unlike_sites_e": {"Au1": -0.23, "Au2": -0.22, "Au3": -0.43, "Au4": -0.71, "Au5": -0.57}, "mean_basin_volumes_Å3": {"Sr": 18.6, "Au": 24.3, "Zn": 15.3}}, "structure": {"cell": {"a": 4.192, "c": 12.652}, "sites": [["Sr", "2g", 0, 0.5, 0.247], ["Au", "1a", 0, 0, 0], ["Au", "1b", 0.5, 0.5, 0], ["Au", "1c", 0.5, 0.5, 0.5], ["Au", "2g", 0, 0.5, 0.6392], ["Au", "2g", 0, 0.5, 0.8513], ["Zn", "1d", 0, 0, 0.5]], "relaxed_in": "r²SCAN", "starting_structure": "a calculated one from the Alexandria database"}, "ground_state": {"method": "r²SCAN", "program": "our DFT code", "energy_above_hull_meV_per_atom": 77, "magnetic_order": "none"}, "run_times": {"this_property": ["Our DFT code, r²SCAN single point with Bader charges (10 atoms, 392 k-points): 81 s on 4 vCPUs (Intel Xeon)."]}}